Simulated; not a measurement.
{"formula": "CaY3Sb4", "space_group": "P2/c", "property": "electric field gradients and quadrupole couplings", "method": {"name": "r²SCAN+rVV10", "program": "dft", "known_error": "In our tests on 74 crystals, 83 quadrupole couplings of various elements lay typically 10% from the measured ones, and within 25% four times in five, though small ones can be far off."}, "notes": ["The gradients are for atoms at rest. Vzz is the tensor's principal value of largest size. A coupling is the size of eQVzz/h, for the isotope's tabulated quadrupole moment Q (Stone, IAEA, INDC(NDS)-0833, 2021). A site's number counts its element's sites in the structure's order.", "Spin–orbit coupling is left out, which can move the gradients at and beside Sb. In our tests it moved some heavy elements' by next to nothing, and Bi's in Bi₂Se₃ by over half."], "caution": "Some of these results are doubtful; see the notes after them.", "structure": {"cell": {"a": 7.642, "b": 8.807, "c": 7.599, "beta": 109.53}, "sites": [["Ca", "2e", 0, 0.1235, 0.25], ["Y", "2e", 0, 0.6264, 0.25], ["Y", "2f", 0.5, 0.3744, 0.25], ["Y", "2f", 0.5, 0.876, 0.25], ["Sb", "4g", 0.2519, 0.3782, 0.503], ["Sb", "4g", 0.2568, 0.1287, 0.9996]], "relaxed_in": "r²SCAN+rVV10", "starting_structure": "a calculated one from the Alexandria database"}, "values": {"sites": {"Ca": {"Vzz_1e21_V_per_m2": 0.02}, "Y1": {"Vzz_1e21_V_per_m2": -0.12, "asymmetry": 0.4}, "Y2": {"Vzz_1e21_V_per_m2": 1.95, "asymmetry": 0.02}, "Y3": {"Vzz_1e21_V_per_m2": -2.0, "asymmetry": 0.05}, "Sb1": {"Vzz_1e21_V_per_m2": -1.12, "asymmetry": 0.77, "Vzz_axis": "along its bonds to Ca and Y", "isotope": "121Sb", "quadrupole_coupling_size_MHz": 14.7, "highest_NQR_line_MHz": 4.03}, "Sb2": {"Vzz_1e21_V_per_m2": 1.23, "asymmetry": 0.83, "Vzz_axis": "at 73° to its shortest bond (to Y)", "isotope": "121Sb", "quadrupole_coupling_size_MHz": 16.1, "highest_NQR_line_MHz": 4.38}}}, "ground_state": {"method": "r²SCAN+rVV10", "program": "dft", "energy_above_hull_meV_per_atom": 43, "magnetic_order": "none"}, "notes_on_the_results": {"notes": ["At Sb1, a coarser mesh of k-points changes the gradient by 25%.", "At Sb2, a coarser mesh of k-points changes the gradient by 17%.", "By Löwdin's projections, Sb1's p orbital along the axis of Vzz holds 1.34 electrons, and the two across it 1.32 each on average; Sb2's p orbital along the axis of Vzz holds 1.33 electrons, and the two across it 1.34 each on average. These counts move charge from anions to cations, so they compare only between sites with like neighbours, and to about 0.03 electron. In our tests an imbalance of under 0.2 electron followed the gradient poorly.", "At Ca, Y1, Y2 and Y3, a coarser mesh of k-points may change the gradient by up to a quarter, or by 0.04 × 10²¹ V/m² where it is small.", "At Ca the asymmetry comes out as 0.58, and 43Ca's coupling and highest NQR line as 0.022 and 0.005 MHz. Only Vzz is given as a value, and it shows only that the gradient is near zero, since in a metal so small a one may be mostly the k-mesh's noise.", "Where the asymmetry is near 1, Vzz's sign and axis say little."]}, "run_times": {"this_property": ["r²SCAN+rVV10 single point with electric field gradients, 2 runs (16 atoms): 29 s (192 k-points) and 65 s (420 k-points) on 16 vCPUs (Intel Xeon).", "r²SCAN+rVV10 single point (16 atoms, 192 k-points): 45 s on 16 vCPUs (Intel Xeon).", "Together these used 37 vCPU-minutes."]}}